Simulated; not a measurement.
{"formula": "RbPbBr3", "space_group": "Cmcm", "property": "spin–orbit splittings at the band edges", "method": {"name": "r²SCAN with spin–orbit coupling", "program": "dft", "known_error": "In our tests on 11 semiconductors with no atom heavier than tellurium, r²SCAN's split-off energies were typically 5% under the measured ones (in Carrier and Wei, arXiv:cond-mat/0403409), while its gaps are usually too narrow, and its spin splittings have had only one test against measurement (Sakano et al., arXiv:1205.3005)."}, "notes": ["The bands, and so the gap, were made self-consistent with spin–orbit coupling, with no atom moved.", "The crystal has an inversion, which with time reversal keeps every level twofold, so no band's spins are split.", "Coordinates of k are in the reciprocal axes of the conventional cell.", "The remaining notes are on the crystal's structure and ground state.", "Without spin–orbit coupling, the gap in r²SCAN+rVV10 of a halide of Tl or Pb is typically about 10% too narrow.", "With spin–orbit coupling a gap in r²SCAN+rVV10 is usually too narrow, so it needn't be nearer the real one than the gap without."], "structure": {"cell": {"a": 4.418, "b": 14.231, "c": 11.259}, "sites": [["Rb", "4c", 0, 0.25, 0.25], ["Pb", "4a", 0, 0, 0], ["Br", "4c", 0, 0.9318, 0.25], ["Br", "8f", 0, 0.3583, 0.5514]], "relaxed_in": "r²SCAN+rVV10", "starting_structure": "a calculated one from the Materials Project"}, "values": {"r²SCAN_gap_without_the_coupling_eV": 3.17, "r²SCAN_gap_with_the_coupling_eV": 2.37, "valence_top_at": "near k = (0.28, 0, 0)", "conduction_bottom_at": "zone-boundary point k = (0, 1, 0)", "valence_spin_splitting_meV": 0, "valence_spin_splitting_coefficient_α_eV_Å": 0, "conduction_spin_splitting_meV": 0, "conduction_spin_splitting_coefficient_α_eV_Å": 0}, "ground_state": {"method": "r²SCAN+rVV10", "program": "dft", "energy_above_hull_meV_per_atom": 8, "magnetic_order": "none"}, "notes_on_the_results": {"notes": ["Without the coupling, neither edge is a threefold level that lies clear of the other bands, so no split-off energy is given."]}, "run_times": {"this_property": ["r²SCAN single point, 2 runs (10 atoms): 4 s (24 k-points) and 18 s (120 k-points) on 4 vCPUs (Intel Xeon).", "r²SCAN single point with band energies, 3 runs (10 atoms, 24 k-points): from 7 s (bands at 10 k-points) to 17 s (bands at 56 k-points) on 4 vCPUs (Intel Xeon), summing to 37 s.", "r²SCAN+SOC single point with band energies (10 atoms, 24 k-points, with a search for the band edges over many further k-points): 13 s on 16 vCPUs (Intel Xeon).", "Together these used 7.4 vCPU-minutes."]}}